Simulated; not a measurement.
{"formula": "Sc2NiCuC", "space_group": "P4/mmm", "property": "orbital make-up of the electronic states", "method": {"name": "r²SCAN, with Löwdin's projections of the states", "program": "our DFT code", "known_error": "In our tests on 61 crystals, our DFT code and VASP agreed within 0.05 eV on a centre and 1 point on a share nine times in ten, but another choice of orbitals often changes a share by 10 to 60% of itself, and typically moves a centre by 0.1 eV, or by 0.3 for an early metal's d and 0.7 for a metal's p."}, "notes": ["Our DFT code projects the states on free atoms' orbitals, made orthogonal by Löwdin's method, and our own script averages over energy, so counts and shares are approximate.", "A shell's centre is the mean energy of the middle 80% of its filled states, over all its element's atoms, and its marks are the means around their 10% and 90% points. Its count includes its share of the bonds, so a formally empty shell has one too.", "Energies are from the Fermi level, and states are counted down to −12 eV, or −17 for Sc 3d and C 2p. A shell may have gaps between its marks, so its centre is a mean and needn't be a level. Weight in a distant band can pull a mark far out, and the centre too.", "Densities of states are of both spins, and are converged to about 5%, except beside narrow peaks and in dips. Those at the Fermi level are averaged over about 0.1 eV, so beside a steep edge they take in its tail.", "The rest of the states lies in shells that aren't named, such as most elements' outer s, or in no orbital, as between the atoms. Most metals' empty p shells aren't projected on, so their neighbours' counts and shares take in part of that weight.", "The d shell of Sc is wide enough to take in part of the neighbours' states, so its weight in the filled states and at the Fermi level can be too high."], "structure": {"cell": {"a": 4.515, "c": 3.617}, "sites": [["Sc", "2e", 0, 0.5, 0.5], ["Ni", "1a", 0, 0, 0], ["Cu", "1c", 0.5, 0.5, 0], ["C", "1b", 0, 0, 0.5]], "relaxed_in": "r²SCAN", "starting_structure": "a calculated one from the Alexandria database"}, "values": {"filled_shells": {"Sc 3d": {"electrons_per_atom": 1.9, "centre_eV": -2.35, "lower_mark_eV": -6.1, "upper_mark_eV": -0.3}, "Ni 3d": {"electrons_per_atom": 8.6, "centre_eV": -2.62, "lower_mark_eV": -4.6, "upper_mark_eV": -1.2}, "Cu 3d": {"electrons_per_atom": 9.7, "centre_eV": -3.07, "lower_mark_eV": -3.5, "upper_mark_eV": -2.4}, "C 2p": {"electrons_per_atom": 3.6, "centre_eV": -3.82, "lower_mark_eV": -5.8, "upper_mark_eV": -1.2}}, "states_at_the_fermi_level_per_eV_per_atom": 0.61, "mean_states_per_eV_per_atom_in_ranges_from_the_fermi_level": {"−1.5 to 0 eV": 0.52, "−0.3 to 0 eV": 0.59, "0 to 0.3 eV": 0.62, "0 to 1.5 eV": 0.66}, "shares_at_the_fermi_level_percent": {"Sc 3d": 44, "Ni 3d": 23, "C 2p": 10, "Cu 3d": 2, "the rest": 21}, "states_at_the_fermi_level_per_eV_per_atom_of_its_element": {"Sc 3d": 0.67, "Ni 3d": 0.72, "Cu 3d": 0.054, "C 2p": 0.3}}, "ground_state": {"method": "r²SCAN", "program": "our DFT code", "energy_above_hull_meV_per_atom": 106, "magnetic_order": "none"}, "notes_on_the_results": {"notes": ["Within 1.5 eV of the Fermi level the density of states, per eV and atom and averaged over about 0.1 eV, is highest (0.89) at +0.75 eV. It stays above half of that from −0.33 to +1.13 eV. Within 1.5 eV of the Fermi level it is lowest (0.31) at −0.45 eV."]}, "run_times": {"this_property": ["Our DFT code, r²SCAN single point with density of states (5 atoms, 640 k-points, 4,050-point k-mesh for the density of states): 29 s on 4 vCPUs (Intel Xeon)."]}}